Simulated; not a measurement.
{"formula": "Ag2SiP2", "space_group": "I-42d", "property": "orbital make-up of the electronic states", "method": {"name": "r²SCAN, with Löwdin's projections of the states", "program": "our DFT code", "known_error": "In our tests on 61 crystals, our DFT code and VASP agreed within 0.05 eV on a centre and 1 point on a share nine times in ten, but another choice of orbitals often changes a share by 10 to 60% of itself, and typically moves a centre by 0.1 eV, or by 0.3 for an early metal's d and 0.7 for a metal's p."}, "notes": ["Our DFT code projects the states on free atoms' orbitals, made orthogonal by Löwdin's method, and our own script averages over energy, so counts and shares are approximate.", "A shell's centre is the mean energy of the middle 80% of its filled states, over all its element's atoms, and its marks are the means around their 10% and 90% points. Its count includes its share of the bonds, so a formally empty shell has one too.", "Energies are from the valence-band top, and states are counted down to −12 eV, or −17 for Si 3p and P 3p. A shell may have gaps between its marks, so its centre is a mean and needn't be a level. Weight in a distant band can pull a mark far out, and the centre too.", "The shares of the highest filled and the lowest empty state are means over any states that are degenerate with them. Those within 0.3 eV can differ, since a flatter band nearby can outweigh that state."], "caution": "Some of these results are doubtful; see the notes after them.", "structure": {"cell": {"a": 6.562, "c": 8.524}, "sites": [["Ag", "8d", 0.4483, 0.25, 0.125], ["Si", "4a", 0, 0, 0], ["P", "8d", 0.8302, 0.25, 0.125]], "relaxed_in": "r²SCAN", "starting_structure": "a calculated one from the Materials Project"}, "values": {"filled_shells": {"Ag 4d": {"electrons_per_atom": 9.8, "centre_eV": -4.54, "lower_mark_eV": -5.7, "upper_mark_eV": -3.0}, "Si 3p": {"electrons_per_atom": 2.5, "centre_eV": null, "lower_mark_eV": null, "upper_mark_eV": -2.2}, "P 3p": {"electrons_per_atom": 4.0, "centre_eV": -3.73, "lower_mark_eV": -7.2, "upper_mark_eV": -1.0}}, "shares_within_0.3_eV_of_the_valence_band_top_percent": {"P 3p": 71, "Ag 4d": 14, "Si 3p": 2, "the rest": 12}, "shares_within_0.3_eV_of_the_conduction_band_bottom_percent": {"P 3p": 13, "Ag 4d": 2, "Si 3p": 2, "the rest": 82}, "shares_of_the_highest_filled_state_percent": {"P 3p": 75, "Ag 4d": 14, "Si 3p": 1, "the rest": 10}, "shares_of_the_lowest_empty_state_percent": {"P 3p": 11, "Si 3p": 2, "Ag 4d": 1, "the rest": 86}}, "ground_state": {"method": "r²SCAN", "program": "our DFT code", "energy_above_hull_meV_per_atom": 0, "magnetic_order": "none"}, "notes_on_the_results": {"notes": ["Part of Si 3p lies far down, among the s bands, which pull its lower mark down to −11.7 eV, and can pull its centre too, which comes out at −6.00 eV, so neither is given as a value.", "The rest of the states lies in shells that aren't named, such as most elements' outer s, or in no orbital, as between the atoms. At the conduction-band bottom it is so large that the named shells are a poor description. Most metals' empty p shells aren't projected on, so their neighbours' counts and shares take in part of that weight.", "The remaining notes are on the crystal's structure and ground state.", "In r²SCAN, a gap as narrow as this crystal's is often half the real one, or less."]}, "run_times": {"this_property": ["Our DFT code, r²SCAN single point with density of states (10 atoms, 7×7×7 k-mesh, 12×12×12 k-mesh for the density of states): 25 s on 16 vCPUs (AMD EPYC)."]}}